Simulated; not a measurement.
{"formula": "Ti2PdCu3", "space_group": "C2/c", "property": "altermagnetism and spin splitting", "method": {"name": "r²SCAN", "program": "The DFT code and BoltzTraP2 26.3.1", "known_error": "Its classing of a given order agreed with a second analysis for all 137 antiferromagnets in our tests, and r²SCAN overstated the largest splitting by 40% in the one metal that we set against photoemission (Yang et al., arXiv:2405.12575)."}, "caution": "The crystal's structure or ground state is in some doubt; see the notes after the results.", "structure": {"cell": {"a": 6.704, "b": 7.403, "c": 6.703, "beta": 100.64}, "sites": [["Ti", "8f", 0.1264, 0.2448, 0.123], ["Pd", "4e", 0, 0.9157, 0.25], ["Cu", "4e", 0, 0.5729, 0.25], ["Cu", "8f", 0.2365, 0.412, 0.5]], "relaxed_in": "r²SCAN", "starting_structure": "a calculated one from the Alexandria database"}, "values": {"is_altermagnet": true, "largest_spin_moment_within_a_sphere_μB": 0.35, "wave_type": "d", "mean_splitting_in_the_top_1_eV_of_filled_states_eV": 0.028, "mean_splitting_in_the_bottom_1_eV_of_empty_states_eV": 0.032, "largest_splitting_in_those_filled_states_eV": 0.161, "largest_spin_polarisation_of_a_current_percent": null, "is_clearly_below_other_sorts_of_order": false, "best_other_order_less_best_altermagnet_meV_per_magnetic_atom": 0.2}, "ground_state": {"method": "r²SCAN", "program": "dft", "energy_above_hull_meV_per_atom": 79, "magnetic_order": "antiferromagnetic"}, "notes_on_the_results": {"notes": ["In the calculated order, spins are parallel out to 2.55 Å, and opposed in all of the Ti–Ti pairs at 2.61 Å. The real crystal's pattern can be another.", "It is an altermagnet, of d-wave type. No translation or inversion takes one spin's atoms to the other's, but a twofold rotation does. So the two spins' bands are split, with a sign that changes across two surfaces through Γ. Of the orders that were searched, the best that isn't an altermagnet lies within 4 meV per Ti of it, which is too close to rank. That compares the best order of each sort on the structure and k-points of the search's rougher runs, and so leaves out what each gains by relaxing. The two oppose about the same shares of the near pairs of spins, so a list of orders by those shares may show them as one. An order that alternates from cell to cell is no altermagnet. For each of the 5 distinct ways to double the cell, the one that is most like this order was also run, with no atom moved from this order's own relaxed structure. The lowest of those, which alternates across the (010) planes, lies within 4 meV per Ti of it, which is too close to rank. Of the others, 1 couldn't be compared, since it turned into an altermagnet as the electrons converged. The energy that is given for the best other order counts the lowest of the doubled cells too.", "The splittings leave out spin–orbit coupling, and are between each band and the same band of the other spin at its k-point. A mean splitting is over a mesh of 1,009 k-points that is skewed to keep off the planes where symmetry allows no splitting. The largest splitting found in the top 1 eV of the filled states is 0.16 eV, between −0.02 and +0.15 eV from the Fermi level, at a point near k = (0.15, 0.31, −0.4). Bands are paired in order of energy, which understates a splitting where they cross. By BoltzTraP2, at 300 K and with one relaxation time for both spins, a current is polarised by 4% at most, which is less than the k-mesh resolves. Here k is in the reciprocal axes of the conventional cell.", "The remaining notes are on the crystal's structure and ground state.", "DFT often gives a metal weak moments that the real one lacks, so this one's may not be real."]}, "run_times": {"this_property": ["r²SCAN single point with band energies, 2 runs (12 atoms, 600 k-points, bands at 252 k-points, spin-polarised): 94 s to 2.1 min each on 16 vCPUs.", "BoltzTraP2, band interpolation and Boltzmann transport for one spin (12 atoms, 8 bands, 677 irreducible k-points): 4 s on 16 vCPUs (AMD EPYC).", "r²SCAN single point, 7 runs (spin-polarised): from 41 s (12 atoms, 288 k-points) to 8.6 min (24 atoms, 144 k-points) on 16 vCPUs (Intel Xeon), summing to 23 min.", "Together these used 7.2 vCPU-hours."]}}